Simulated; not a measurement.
{"formula": "AuGaGe", "space_group": "F-43m", "property": "orbital make-up of the electronic states", "method": {"name": "r²SCAN, with Löwdin's projections of the states", "program": "our DFT code", "known_error": "In our tests on 61 crystals, our DFT code and VASP agreed within 0.05 eV on a centre and 1 point on a share nine times in ten, but another choice of orbitals often changes a share by 10 to 60% of itself, and typically moves a centre by 0.1 eV, or by 0.3 for an early metal's d and 0.7 for a metal's p."}, "notes": ["Our DFT code projects the states on free atoms' orbitals, made orthogonal by Löwdin's method, and our own script averages over energy, so counts and shares are approximate.", "A shell's centre is the mean energy of the middle 80% of its filled states, over all its element's atoms, and its marks are the means around their 10% and 90% points. Its count includes its share of the bonds, so a formally empty shell has one too.", "Energies are from the Fermi level, and states are counted down to −12 eV, or −17 for Ga 4s, Ga 4p, Ge 4s and Ge 4p. A shell may have gaps between its marks, so its centre is a mean and needn't be a level. Weight in a distant band can pull a mark far out, and the centre too.", "Densities of states are of both spins, and are converged to about 5%, except beside narrow peaks and in dips. Those at the Fermi level are averaged over about 0.1 eV, so beside a steep edge they take in its tail.", "The rest of the states lies in shells that aren't named, such as most elements' outer s, or in no orbital, as between the atoms. Most metals' empty p shells aren't projected on, so their neighbours' counts and shares take in part of that weight.", "These states are calculated without spin–orbit coupling, which would split Au 5d."], "structure": {"cell": {"a": 6.163}, "sites": [["Au", "4a", 0, 0, 0], ["Ga", "4c", 0.25, 0.25, 0.25], ["Ge", "4d", 0.75, 0.75, 0.75]], "relaxed_in": "r²SCAN", "starting_structure": "a calculated one from the Alexandria database"}, "values": {"filled_shells": {"Au 5d": {"electrons_per_atom": 9.5, "centre_eV": -5.84, "lower_mark_eV": -7.3, "upper_mark_eV": -4.2}, "Ga 4s": {"electrons_per_atom": 1.4, "centre_eV": -6.22, "lower_mark_eV": -9.7, "upper_mark_eV": -1.4}, "Ga 4p": {"electrons_per_atom": 1.9, "centre_eV": -4.49, "lower_mark_eV": -10.2, "upper_mark_eV": -0.8}, "Ge 4s": {"electrons_per_atom": 1.6, "centre_eV": -8.35, "lower_mark_eV": -11.1, "upper_mark_eV": -2.2}, "Ge 4p": {"electrons_per_atom": 2.6, "centre_eV": -3.93, "lower_mark_eV": -7.9, "upper_mark_eV": -0.7}}, "states_at_the_fermi_level_per_eV_per_atom": 0.28, "mean_states_per_eV_per_atom_in_ranges_from_the_fermi_level": {"−1.5 to 0 eV": 0.32, "−0.3 to 0 eV": 0.28, "0 to 0.3 eV": 0.29, "0 to 1.5 eV": 0.39}, "shares_at_the_fermi_level_percent": {"Ge 4p": 36, "Ga 4p": 24, "Ga 4s": 14, "Au 5d": 12, "Ge 4s": 8, "the rest": 6}, "states_at_the_fermi_level_per_eV_per_atom_of_its_element": {"Au 5d": 0.099, "Ga 4s": 0.12, "Ga 4p": 0.2, "Ge 4s": 0.063, "Ge 4p": 0.3}}, "ground_state": {"method": "r²SCAN", "program": "our DFT code", "energy_above_hull_meV_per_atom": 128, "magnetic_order": "none"}, "notes_on_the_results": {"notes": ["Within 1.5 eV of the Fermi level the density of states, per eV and atom and averaged over about 0.1 eV, is highest (0.49) at +0.90 eV. Within 1.5 eV of the Fermi level it is lowest (0.28) at −0.05 eV."]}, "run_times": {"this_property": ["Our DFT code, r²SCAN single point with density of states (3 atoms, 10×10×10 k-mesh, 18×18×18 k-mesh for the density of states): 20 s on 4 vCPUs (Intel Xeon)."]}}